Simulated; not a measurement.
{"formula": "KAtF2", "space_group": "R-3m", "property": "relaxed structure and formation energy", "method": {"name": "r²SCAN", "program": "our DFT code", "known_error": "On oxides and halides in our tests, it missed measured formation enthalpies by 0.07 eV per atom and volumes by 1% on average."}, "notes": ["A learned potential took the relaxation's first steps, and DFT finished it. No distortion of lower symmetry was looked for, except any that an order of spins or orbitals brings, so the crystal may be unstable against one.", "The values with spin–orbit coupling rest on a further run, with no atom moved. All the others leave it out. In our tests on six compounds, our DFT code and VASP differed by 0.01 eV per atom on average in the coupling's effect on the formation energy.", "The hull is built from a list of measured and predicted phases of these elements, in the same method. Most of those were relaxed by a learned potential and then loosely by DFT, which in a few left the potential's cell as it was.", "The formation energy is relative to bcc K, solid At₂ (a calculated form, as the solid has never been made) and F₂ molecules.", "Our list of phases has no other structure of this formula, so none was compared.", "Nearly all the compounds of At from which the hull is built are copies of like elements' compounds, so a missing competing phase is likelier than usual.", "Spin–orbit coupling, left out unless a result names it, is strong in At. In our r²SCAN tests it raised four astatides' formation energies by 0.2 eV per At atom, lowered KAtF₄'s by as much, and narrowed the astatides' gaps by up to 0.9 eV.", "Astatine has no stable isotope, so this crystal is radioactive.", "The gap of a halide in r²SCAN is typically 25 to 35% too narrow, by our tests.", "With spin–orbit coupling a gap in r²SCAN is usually too narrow, so it needn't be nearer the real one than the gap without."], "structure": {"cell": {"a": 4.414, "c": 19.074}, "sites": [["K", "3a", 0, 0, 0], ["At", "3b", 0, 0, 0.5], ["F", "6c", 0, 0, 0.3847]], "relaxed_in": "r²SCAN", "before_relaxation": {"source": "a guess, made by putting other elements into another crystal's structure, with its cell estimated from like compounds, by learned potentials and a fit to DFT's volumes", "space_group": "R-3m", "cell": {"a": 4.443, "c": 18.736}, "sites": [["K", "3a", 0, 0, 0], ["At", "3b", 0, 0, 0.5], ["F", "6c", 0, 0, 0.3835]]}}, "values": {"formation_energy_eV_per_atom": -2.008, "energy_above_hull_meV_per_atom": 98, "band_gap_eV": 1.49, "gap_is_direct": false, "least_direct_gap_eV": 1.52, "density_g_per_cm3": 4.44, "volume_Å3_per_atom": 26.82, "magnetic_order": "none", "formation_energy_with_spin_orbit_eV_per_atom": -2.045, "band_gap_with_spin_orbit_eV": 0.93, "least_direct_gap_with_spin_orbit_eV": 0.96, "dimensions_of_bonding": 3, "is_polar": false, "nearest_neighbours_Å": {"At–F": 2.2, "K–F": 2.73}, "neighbours": {"K": "6 F at 2.73 Å", "At": "2 F at 2.20 Å (180° apart)", "F": "1 At at 2.20 Å and 3 K at 2.73 Å"}, "lowest_mixture_of_other_formulas": [{"formula": "K3AtF8", "space_group": "I4/mmm", "share_of_atoms": 0.6, "formation_energy_eV_per_atom": -2.534, "structure_is_by_analogy": true}, {"formula": "KF", "space_group": "Fm-3m", "share_of_atoms": 0.2, "formation_energy_eV_per_atom": -2.929, "structure_is_from": "the Materials Project"}, {"formula": "At", "share_of_atoms": 0.2}], "energy_above_that_mixture_meV_per_atom": 98}, "notes_on_the_results": {"notes": ["The relaxed crystal is itself among the listed phases, one built by analogy with a form of KIF₂.", "No moments survive from a start with parallel spins.", "The band gap is indirect, from Γ to the zone-boundary point k = (0, 0, 1.5). The least direct gap lies at the zone-boundary point k = (0, 0, 1.5). Here k is in the reciprocal axes of the conventional cell."]}, "run_times": {"relaxation_and_ground_state": ["The learned potential PET-MAD, first guess at the structure, which DFT may not use (4 atoms): 10 s on 4 vCPUs (Intel Xeon).", "Our DFT code, r²SCAN single point, 3 runs (4 atoms): from 3 s (64 k-points) to 10 s (108 k-points, spin-polarised) on 4 vCPUs (Intel Xeon), summing to 20 s.", "Our DFT code, r²SCAN relaxation (4 atoms, 108 k-points, 9 steps): 21 s on 4 vCPUs (Intel Xeon).", "Our DFT code, r²SCAN single point with band energies, 3 runs (4 atoms, 108 k-points): from 4 s (bands at 14 k-points) to 7 s (bands at 68 k-points) on 4 vCPUs (Intel Xeon), summing to 15 s.", "Our DFT code, r²SCAN+SOC single point with band energies (4 atoms, 64 k-points, bands at 10 k-points): 14 s on 4 vCPUs (Intel Xeon).", "Our DFT code, r²SCAN+SOC single point with band energies (4 atoms, 64 k-points, with a search for the band edges over many further k-points): 16 s on 16 vCPUs (Intel Xeon).", "Together these used 9.6 vCPU-minutes."]}}